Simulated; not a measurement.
{"formula": "SnC2O4", "space_group": "C2/c", "property": "a calculation that gave no result", "of": {"calculation": "a search for hops in a learned potential", "settings": {"ion": "O", "by": "vacancy"}}, "method": {"name": "a search for hops in a learned potential, for the crystal as relaxed in r²SCAN+rVV10", "program": "UPET 0.3.1, and the DFT code"}, "notes": ["The remaining notes are on the crystal's structure and ground state.", "The gap in r²SCAN+rVV10 is typically 20 to 30% too narrow, by our tests."], "structure": {"cell": {"a": 10.261, "b": 5.421, "c": 8.166, "beta": 124.76}, "sites": [["Sn", "4e", 0, 0.1245, 0.25], ["C", "8f", 0.1975, 0.2979, 0.0327], ["O", "8f", 0.066, 0.1904, 0.9596], ["O", "8f", 0.2482, 0.4735, 0.152]], "relaxed_in": "r²SCAN+rVV10", "starting_structure": "a calculated one from the Materials Project"}, "ground_state": {"method": "r²SCAN+rVV10", "program": "dft", "energy_above_hull_meV_per_atom": 170, "magnetic_order": "none"}, "notes_on_the_results": {"notes": ["No barrier is given for O by vacancies, since the search in the learned potential failed to reach the saddle of a hop that may decide the barrier, and a second search, in PET-OMat, gave no sound path either. So DFT had no sound path to calculate. The search ran in the learned potential PET-MAD, in a supercell of 56 atoms that repeats every 9.8 Å, with the crystal's lattice held. The vacancy and its saddles were then relaxed again in a cell of 224 atoms (14.9 Å), whose energies are given. The potential has no notion of charge. The vacancy is lowest at O1. It is 0.18 eV higher at O2. Energies are counted from the vacancy's lowest form. The vacancy's lowest hops are one from O1 to O2, of 2.23 Å, with its saddle at 0.75 eV (1.04 in the smaller cell); one from O1 to O2, of 2.86 Å along ⟨112⟩, at 0.94 eV (1.41 in the smaller cell); one from O2 to O2, of 3.14 Å, at 1.70 eV in the smaller cell; one from O1 to O1, of 2.75 Å, at 1.85 eV in the smaller cell; one from O2 to O2, of 4.09 Å in the bc plane, at 2.01 eV in the smaller cell. A saddle that is given only for the smaller cell couldn't be followed into the larger. Of 13 candidate hops, 7 were followed to a saddle. As the potential relaxes them, without DFT, the hops that it followed to a saddle cross the crystal along b at 0.94 eV, which fails a check and may be far off. That figure doesn't count as a value. Halfway along, and roughly relaxed by the potential in the smaller cell, 2 hops whose saddles weren't reached lie at 0.53 eV and 0.64 eV. The search broke down there, so that is no result. Their bands had their highest images at 2.20 eV and 1.19 eV when given up, which is no result either. The search was then repeated with PET-OMat as the potential. As the potential relaxes them, without DFT, the hops that it followed to a saddle cross the crystal in the (2 0 −1) plane at 0.77 eV, which fails a check and may be far off. That figure doesn't count as a value. Halfway along, and roughly relaxed by the potential in the smaller cell, one hop whose saddle wasn't reached lies at 0.83 eV. The search broke down there, so that is no result. Its band had its highest image at 1.65 eV when given up, which is no result either. Every barrier, place, length and energy here, but the perfect crystal's, comes from structures that the learned potential relaxed and DFT didn't. Fixed settings of the search for hops, unless a run says otherwise: BFGS relaxes the defect's forms to 0.015 eV/Å or for 150 steps, whichever comes first. Each hop is first relaxed halfway along, in up to 5 of the roomiest ways past the atoms in between. Only hops that may bear on a barrier, and a few more, get a band, by one of those ways. Another way gets one only if its middle lies below that band's top, so a lower way can be missed. A band starts with 5 to 9 images between its ends, and has springs of 1 eV/Å² and the improved tangent. FIRE moves it to 0.3 eV/Å or for 25 steps, and then, with its top image climbing and looser limits for the others, to 0.04 eV/Å or for 80 steps. A band that passes a resting place is split there. A top image that hasn't settled is then moved on its own, by BFGS. A hop is given up if its ends relax to other places, if over 0.12 eV/Å is left on its top image, or if an atom jumps over 2.2 Å between images. In a larger cell BFGS relaxes each form and saddle to 0.01 eV/Å or for 110 steps, with a saddle kept from moving along its unstable mode, or along its band if none is found. It counts as lost there if its fastest atom's distance to one of its 4 nearest neighbours changes by over 0.3 Å. Any band still running 120 minutes into the search is stopped, and so is any relaxation at 180 minutes. Fixed settings of the denser bands in PET-MAD: up to 12 hops that still have no saddle, and may decide the easiest path or the barrier that was asked for, get such bands from two starts, and keep the lower. Those have 7 to 35 images between their ends, whatever number the run has set, and springs of 5 eV/Å². FIRE moves them whole for up to 250 steps, and only then do their top images climb, by BFGS. They are given up 220 minutes into the search, and in this potential the search's other two limits on time are 180 minutes longer than usual. Within one search, any second potential only recalculates the energies, with no atom moved, and its figures aren't given here."]}, "run_times": {"this_calculation": ["The learned potential PET-MAD, relaxations and nudged elastic bands for a vacancy's hops, then single points of the smaller cell in PET-OMat (55 atoms, at least 7 paths, minima and saddles relaxed again with 223 atoms): 3.9 h on 16 vCPUs (AMD EPYC).", "The learned potential PET-OMat, relaxations and nudged elastic bands for a vacancy's hops, then single points of the smaller cell in PET-MAD (55 atoms, at least 6 paths, minima and saddles relaxed again with 223 atoms): 3.4 h on 16 vCPUs (AMD EPYC).", "Together these used 116 vCPU-hours."]}}